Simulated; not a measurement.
{"formula": "Mn2P5O15", "space_group": "P2/c", "property": "magnetic ground state among collinear orders", "method": {"name": "r²SCAN+U (U = 1.7 eV on Mn)", "program": "dft", "known_error": "On oxides and halides with a U in our tests, it told rightly whether a magnet has a net moment or is an antiferromagnet in 158 of 184, missed measured ordered moments by 0.3 μB on average, and gave an order to 10 of 11 that really have none. Its competing phases and elements may have used any of our builds. Put on one zero, their energies agreed within 0.13 meV per atom in nine of ten, but about one magnetic run in fifty ended in another state."}, "notes": ["The moments are spins alone, and a site's is that within a sphere whose radius is about 0.4 of its atom's shortest bond.", "A label such as O8 counts that element's sites, in the structure's order.", "The polarisation is averaged over about 0.1 eV."], "caution": "Some of these results are doubtful; see the notes after them.", "values": {"magnetic_order": "ferromagnetic", "kind_of_order_is_decided_in_this_method": false, "net_moment_μB_per_formula_unit": 9.0, "magnetisation_T": 0.38, "site_moments_μB": {"Mn": 3.78, "O8": 0.03}, "spin_polarisation_at_fermi_level_percent": 100, "whole_band_gap_of_the_insulating_spin_eV": 5.58, "list_of_orders": [{"order": "parallel spins", "energy_meV_per_magnetic_atom": 0}, {"order": "spins opposed in none of the Mn–Mn pairs at 3.68 Å, all at 4.77 Å and all at 5.74 Å", "energy_meV_per_magnetic_atom": 0.5}, {"order": "spins opposed in none of the Mn–Mn pairs at 3.68 Å, all at 4.77 Å and none at 5.74 Å", "energy_meV_per_magnetic_atom": 1.2}, {"order": "spins opposed in none of the Mn–Mn pairs at 3.68 Å, none at 4.77 Å and all at 5.74 Å", "energy_meV_per_magnetic_atom": 1.3}, {"order": "spins opposed in all of the Mn–Mn pairs at 3.68 Å, none at 4.77 Å and none at 5.74 Å", "energy_meV_per_magnetic_atom": 2.7}]}, "structure": {"cell": {"a": 5.326, "b": 8.012, "c": 13.317, "beta": 105.34}, "sites": [["Mn", "4g", 0.0862, 0.2141, 0.4721], ["P", "2e", 0, 0.4298, 0.25], ["P", "4g", 0.3441, 0.3279, 0.8907], ["P", "4g", 0.5069, -0.0121, 0.8598], ["O", "2f", 0.5, 0.0897, 0.25], ["O", "4g", 0.0626, 0.3366, 0.1628], ["O", "4g", 0.1464, 0.312, 0.9507], ["O", "4g", 0.2408, 0.4476, 0.7932], ["O", "4g", 0.2122, 0.0217, 0.5835], ["O", "4g", 0.3458, 0.1541, 0.828], ["O", "4g", 0.368, 0.1303, 0.4119], ["O", "4g", 0.3827, 0.3722, 0.5575]], "relaxed_in": "r²SCAN+U (U = 1.7 eV on Mn)", "starting_structure": "a calculated one from the Materials Project"}, "ground_state": {"method": "r²SCAN+U", "program": "dft", "energy_above_hull_meV_per_atom": 32}, "notes_on_the_results": {"notes": ["By their coarse meshes of k-points, the list's energies can be several meV off.", "The crystal's relaxation moved far from the starting structure.", "The magnetic order is undecided, since the lowest states are too close to rank with confidence. One of them has opposed spins and no net moment, and the values are for another.", "This is the lowest state found from 18 collinear starts. The list's distances and energies, per Mn, are from rougher runs with fewer k-points, on the structure relaxed from parallel spins. With the full k-points, and relaxed only where that promised a gain, the best other state lies 0.4 meV per Mn higher. The list leaves out further states, from +2.9 up.", "The electrons with a U may settle in several states, and this is the lowest that a search found in this cell.", "The ground state's Fermi level lies about 0.3 eV above a gap of about 0.5 eV, with 2 electrons between them for every 44 atoms, and about 0.2 eV below a gap of about 3.8 eV, with 2 holes between them for every 44 atoms. A functional without exact exchange, or a high symmetry, can spread out a carrier that the real crystal traps. It is a half-metal, with its gap in the minority spin.", "The crystal comes out as a metal with its U, which suits insulators: a U favours moments, and an order of charges or orbitals that would open a gap can be missed."]}}